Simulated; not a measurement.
{"formula": "MnPd3Zn4", "space_group": "P4/mmm", "property": "magnetic ground state among collinear orders", "method": {"name": "r²SCAN", "program": "dft", "known_error": "On metals of V to Ni other than oxides and halides in our tests, it told rightly whether a magnet has a net moment or is an antiferromagnet in 82 of 96, made strong magnets' net moments 14% too large on average, and gave moments to 13 of 22 that have no magnetic order. Its competing phases and elements may have used any of our builds. Put on one zero, their energies agreed within 0.13 meV per atom in nine of ten, but about one magnetic run in fifty ended in another state."}, "notes": ["The moments are spins alone, and a site's is that within a sphere whose radius is about 0.4 of its atom's shortest bond.", "A label such as Pd2 counts that element's sites, in the structure's order.", "Plain r²SCAN's moments in the antiferromagnetic metals that we tested were about right where the measured ones are large, but 1 to 2 μB too high where those are about 2 μB or less. Plain r²SCAN also gives moments, small or large, to many metals that have no magnetic order."], "caution": "Some of these results are doubtful; see the notes after them.", "structure": {"cell": {"a": 3.077, "c": 11.866}, "sites": [["Mn", "1a", 0, 0, 0], ["Pd", "1b", 0, 0, 0.5], ["Pd", "2g", 0, 0, 0.2499], ["Zn", "2h", 0.5, 0.5, 0.1283], ["Zn", "2h", 0.5, 0.5, 0.3749]], "relaxed_in": "r²SCAN", "starting_structure": "a calculated one from the Alexandria database"}, "values": {"magnetic_order": "antiferromagnetic", "kind_of_order_is_decided_in_this_method": true, "net_moment_μB_per_formula_unit": 0.0, "site_moments_μB": {"Mn": [3.9, -3.9], "Pd2": [0.05, -0.05]}, "list_of_orders": [{"order": "spins opposed in none of the Mn–Mn pairs at 3.13 Å, none at 4.42 Å and all at 11.48 Å", "energy_meV_per_magnetic_atom": -33}, {"order": "parallel spins", "energy_meV_per_magnetic_atom": 0}, {"order": "the ground state's order (spins opposed in all of the Mn–Mn pairs at 3.13 Å, none at 4.42 Å and all at 11.48 Å)", "energy_meV_per_magnetic_atom": 0.6}, {"order": "spins opposed in half of the Mn–Mn pairs at 3.13 Å, half at 4.42 Å and none at 11.48 Å", "energy_meV_per_magnetic_atom": 1.5}]}, "ground_state": {"method": "r²SCAN", "program": "dft", "energy_above_hull_meV_per_atom": 22}, "notes_on_the_results": {"notes": ["By their coarse meshes of k-points, the list's energies can be several meV off.", "In a separate calculation of its elastic constants at 0 K, a strain lowered the structure's energy, so it came out mechanically unstable. These values are for it undistorted.", "Spins are opposed in all of the Mn–Mn pairs at 3.08 Å and in none at 4.35 Å. The spins form alternating (111) layers, 2.1 Å apart.", "This is the lowest state found from seven collinear starts. The list's distances and energies, per Mn, are from rougher runs with fewer k-points, on the structure relaxed from parallel spins. With the two compared states relaxed and with the full k-points, this state lies 19.5 meV per Mn below parallel spins. The order that is lowest in the list ends 8.5 meV per Mn above this one. The list leaves out further states, from +18.0 up.", "This order ends lower than in the list, after a relaxation that strains the crystal by up to 3.3%."]}}